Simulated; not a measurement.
{"formula": "In2GaF5", "space_group": "C2/c", "property": "point defect", "of": {"defect": "interstitial Ga"}, "method": {"name": "r²SCAN+rVV10 supercell at one k-point, searched from several starting structures in PBEsol, relaxed in VASP, given its energies by single points in our DFT code, corrected for its size, and set against HSE06's band edges", "program": "VASP 6.6.1 for the supercells' structures, with our DFT code for their energies, our DFT code for the band edges and the permittivity, and pydefect 0.10.1 for the correction", "known_error": "This sort of defect wasn't checked systematically, but donors' levels deeper than 0.1 eV were 0.4 eV from measured ones on average, and anion vacancies' 0.6 eV; formation energies were 0.5 eV off for Schottky and Frenkel pairs, nearly all in halides, and a like calculation of neutral oxygen vacancies was 0.8 eV off. All those tests but the oxygen vacancies' had VASP's energies for the supercells, and not our DFT code's. The cells weren't relaxed again in our DFT code, which would usually change the energies only slightly. A capture's relaxation and emission peak are more sensitive to that."}, "notes": ["Charges from +3 to −1 were calculated, in a supercell of 80 atoms whose images lie 10.8 Å apart. There, at one mean-value k-point, away from Γ, VASP relaxed twelve defect structures with PBEsol, and then, with r²SCAN+rVV10, the best at each charge that the defect held. A relaxation stops, often at its first step in the second functional, once it is predicted to gain under 4 meV more in the first or 8 meV in the second, and that gain is counted. One that runs out of steps may have up to 50 meV left. The size correction (after Kumagai and Oba) uses a static permittivity of 12 to 40 by axis.", "The remaining notes are on the crystal's structure and ground state.", "The gap of a halide in r²SCAN+rVV10 is typically 25 to 35% too narrow, by our tests."], "caution": "Some of these results are doubtful; see the notes after them.", "values": {"host_band_gap_eV": 2.91, "stable_charges": [3, 1, 0, -1], "transition_levels": [{"charges": "+3/+1", "above_valence_band_eV": 0.66, "below_conduction_band_eV": 2.25}, {"charges": "+1/0", "above_valence_band_eV": 1.99, "below_conduction_band_eV": 0.92}, {"charges": "0/-1", "above_valence_band_eV": null, "below_conduction_band_eV": null}], "formation_energy_with_fermi_level_at_valence_band_top_eV": {"+3": -1.61, "+2": null, "+1": null, "0": null, "-1": 3.71}, "formation_energy_with_fermi_level_in_mid_gap_eV": null, "growth_for_these_energies": {"favours_the_defect": "most", "chemical_potentials_from_elements_at_0_K_eV": {"Ga": -0.39}, "in_equilibrium_with": ["the phases into which the crystal would decompose, in its place", "elemental In", "solid GaF₃ from the Materials Project", "solid InGaF₆ from Alexandria"]}, "unpaired_electrons": {"+3": 0, "+1": null, "0": null, "-1": 0}}, "structure": {"cell": {"a": 17.785, "b": 4.967, "c": 7.229, "beta": 123.61}, "sites": [["In", "8f", 0.1591, 0.5361, 0.5122], ["Ga", "4a", 0, 0, 0], ["F", "4e", 0, 0.8447, 0.25], ["F", "8f", 0.062, 0.3107, 0.1622], ["F", "8f", 0.111, 0.1574, 0.6039]], "relaxed_in": "r²SCAN+rVV10", "starting_structure": "a calculated one from the Alexandria database"}, "ground_state": {"method": "r²SCAN+rVV10", "program": "our DFT code", "energy_above_hull_meV_per_atom": 35, "magnetic_order": "none"}, "notes_on_the_results": {"notes": ["Aligned by the mean electrostatic potential, HSE06's valence-band top lies 0.22 eV below r²SCAN+rVV10's, and its conduction-band bottom 0.29 eV above r²SCAN+rVV10's, whose gap is 2.39 eV with the supercell's settings. Unless it is said below, a deep level stays put while those edges move, so its depth changes by that edge's shift.", "The formation energies and levels are from single points in our DFT code with r²SCAN+rVV10, at the same k-point, on the structures that VASP relaxed: the perfect cell's and the defect's at charges of +3, +2, +1, 0 and −1. The elements' energies are our DFT code's too, as the chemical potentials are. The structures, the spins, the orbitals that decide which states count and the relaxation that follows a capture are VASP's. So are r²SCAN's own gap and band edges above, and the energy by which the perfect crystal traps a carrier, which therefore compares only roughly with the energies here.", "The level (+3/+1) takes more than one electron at once, but a charge between may be stable, so a negative U isn't shown.", "At a charge of +3, it has 3 F at 2.01 to 2.19 Å, and one F atom has moved 0.9 Å towards it. At a charge of +1, it has 2 F at 2.07 to 2.15 Å, and one In atom has moved 1.1 Å away from it. At a charge of 0, with one unpaired electron and 65% of the atoms' spin on three In and one Ga, it has 2 F at 2.08 to 2.28 Å, and one In atom has moved 1.0 Å away from it. At a charge of −1, it has 1 F at 2.14 Å, and 2 In atoms have moved 0.9 Å off their sites.", "These energies put the crystal 35 meV per atom above its competing phases of other formulas, so it is taken as level with them, which narrows the chemical potentials' range or fixes them. From its element at 0 K, whatever else that would form, it costs 0.39 eV less.", "At a charge of −1 at least one starting structure didn't settle, or rearranged the whole cell, and is left out.", "F₂ is taken as no richer than at 1000 K and 1 bar, and all else is at 0 K. With the Fermi level near enough to the valence-band top its energy is below zero, so it would form until it had pushed the Fermi level back.", "By this method, the last hole at a charge of +3 is bound hardly more deeply, if at all, than one that traps itself in the perfect crystal, which gains 0.69 eV with its self-interaction avoided. So it may belong or pass to the host, and that charge may not be stable. The charge 0 is stable by only 0.01 eV, which is within this method's error, so it may not be stable at all. Each charge's spin was chosen at a k-point that splits degenerate levels, and in PBEsol unless another came close there, so a higher one may be the true one. Only its likeliest places were calculated, so a lower one may have been missed. Only the nearest neighbours are listed, so longer bonds may be left out. HSE06 often makes so wide a gap too narrow, by a few tenths of an eV or, in the widest, by over 2 eV, so levels may lie further from one edge or both than is given, and one just inside the true gap may be missed. The edges' error also passes into the formation energies of charged states, and of those with a shallow or localised carrier.", "At some charges this Ga may be lower in a void between cations, since the search didn't start it in every void. So the values that this is likeliest to change aren't given, and the others are for the structures that were found.", "At some charges this defect may be lower with a carrier that traps itself beside it, since such a trap wasn't sought at every charge. So the values that this is likeliest to change aren't given, and the others are for the structures that were found.", "The remaining notes are on the crystal's structure and ground state.", "The crystal's relaxation moved far from the starting structure."]}, "run_times": {"this_property": ["Our DFT code, r²SCAN single point (16 atoms, 50 k-points): 10 s on 4 vCPUs (AMD EPYC).", "Our DFT code, r²SCAN single point (16 atoms, 160 k-points): 9 s on 16 vCPUs (AMD EPYC).", "Our DFT code, r²SCAN single point with band energies (16 atoms, 50 k-points, bands at 102 k-points): 12 s on 16 vCPUs (AMD EPYC).", "Our DFT code, r²SCAN single point with band energies, 2 runs (16 atoms, 50 k-points): 13 s (bands at 17 k-points) and 16 s (bands at 31 k-points) on 4 vCPUs (AMD EPYC).", "Our DFT code, HSE06 single point with band energies (16 atoms, 50 k-points, bands at 4 k-points): 2.8 min on 16 vCPUs (AMD EPYC).", "Our DFT code, r²SCAN single point with band energies (16 atoms, 72 k-points, bands at 4 k-points): 13 s on 4 vCPUs (AMD EPYC).", "Our DFT code, r²SCAN DFPT Γ-point phonons, permittivity and Born charges with their ground state (16 atoms, 72 k-points, further k-points of its own for the field's response): 65 s on 16 vCPUs (AMD EPYC).", "pydefect, finite-size charge corrections, 16 runs: 2 to 3 s each on 4 vCPUs (AMD EPYC), summing to 47 s.", "Our DFT code, r²SCAN+rVV10 single point, 6 runs (1 k-point): from 39 s (80 atoms) to 2.6 min (81 atoms, spin-polarised, charged cell) on 4 vCPUs (Intel Xeon), summing to 8.4 min.", "Our DFT code, r²SCAN+rVV10 single point with band energies (16 atoms, 72 k-points, bands at 4 k-points): 27 s on 4 vCPUs (Intel Xeon).", "Its runs, timed or not, include those on the perfect crystal, and any on an element, but not those behind its hull of competing phases."]}}